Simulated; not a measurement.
{"formula": "Cd4OS3", "space_group": "Pmn2_1", "property": "point defect", "of": {"defect": "O vacancy"}, "method": {"name": "r²SCAN supercell at one k-point, searched from several starting structures in PBEsol, relaxed in VASP, given its energies by single points in our DFT code, corrected for its size, and set against HSE06's band edges", "program": "VASP 6.6.1 for the supercells' structures, with our DFT code for their energies, our DFT code for the band edges and the permittivity, and pydefect 0.10.1 for the correction", "known_error": "Seven anion vacancies' levels were 0.6 eV from measured ones on average; formation energies were 0.5 eV off for Schottky and Frenkel pairs, nearly all in halides, and a like calculation of neutral oxygen vacancies was 0.8 eV off. All those tests but the oxygen vacancies' had VASP's energies for the supercells, and not our DFT code's. The cells weren't relaxed again in our DFT code, which would usually change the energies only slightly. A capture's relaxation and emission peak are more sensitive to that."}, "notes": ["Charges from +2 to 0 were calculated, in a supercell of 48 atoms whose images lie 9.5 Å apart. There, at one mean-value k-point, away from Γ, VASP relaxed seven defect structures with PBEsol, and then, with r²SCAN, the best at each charge that the defect held. A relaxation stops, often at its first step in the second functional, once it is predicted to gain under 4 meV more in the first or 8 meV in the second, and that gain is counted. One that runs out of steps may have up to 50 meV left. The size correction (after Kumagai and Oba) uses a static permittivity of 9.5 to 10.3 by axis.", "The remaining notes are on the crystal's structure and ground state.", "The gap of an oxide of Zn, Cd, In or tetravalent Sn in r²SCAN is often half the real one."], "caution": "Some of these results are doubtful; see the notes after them.", "structure": {"cell": {"a": 8.03, "b": 6.96, "c": 6.507}, "sites": [["Cd", "2a", 0, 0.1262, 0], ["Cd", "2a", 0, 0.8214, 0.4485], ["Cd", "4b", 0.2285, 0.6793, 0.0023], ["O", "2a", 0, 0.8263, 0.1096], ["S", "2a", 0, 0.1543, 0.6091], ["S", "4b", 0.2465, 0.3294, 0.1117]], "relaxed_in": "r²SCAN", "starting_structure": "a calculated one from the Alexandria database"}, "values": {"host_band_gap_eV": 1.77, "stable_charges": [2, 0], "further_charges_may_be_stable": true, "transition_levels": [{"charges": "+2/0", "above_valence_band_eV": 0.96, "below_conduction_band_eV": 0.81}], "formation_energy_with_fermi_level_at_valence_band_top_eV": {"+2": -1.42, "+1": -0.01, "0": 0.51}, "formation_energy_with_fermi_level_in_mid_gap_eV": 0.35, "growth_for_these_energies": {"favours_the_defect": "most", "chemical_potentials_from_elements_at_0_K_eV": {"O": -2.51}, "in_equilibrium_with": ["the phases into which the crystal would decompose, in its place", "elemental Cd", "solid CdO from the Materials Project"]}, "opposite_growth": {"chemical_potentials_from_elements_at_0_K_eV": {"O": -1.9}, "in_equilibrium_with": ["the phases into which the crystal would decompose, in its place", "solid CdO from the Materials Project", "solid CdS from the Materials Project", "solid Cd₃O₂(SO₄) from OQMD"], "adds_to_formation_energy_eV": 0.61}}, "ground_state": {"method": "r²SCAN", "program": "our DFT code", "energy_above_hull_meV_per_atom": 37, "magnetic_order": "none"}, "notes_on_the_results": {"notes": ["Aligned by the mean electrostatic potential, HSE06's valence-band top lies 0.43 eV below r²SCAN's, and its conduction-band bottom 0.21 eV above r²SCAN's, whose gap is 1.13 eV with the supercell's settings. Unless it is said below, a deep level stays put while those edges move, so its depth changes by that edge's shift.", "The formation energies and levels are from single points in our DFT code with r²SCAN, at the same k-point, on the structures that VASP relaxed: the perfect cell's and the defect's at charges of +2, +1 and 0. The elements' energies are our DFT code's too, as the chemical potentials are. The structures, the spins, the orbitals that decide which states count and the relaxation that follows a capture are VASP's. So are r²SCAN's own gap and band edges above.", "The level (+2/0) takes more than one electron at once (negative U), and there the charge +1 lies 0.44 eV higher.", "At a charge of +2, its 4 nearest Cd (at first 2.21 Å away) move about 0.7 Å outwards. At a charge of 0, its 4 nearest Cd (at first 2.21 Å away) move about 0.25 Å inwards.", "These energies put the crystal 37 meV per atom above its competing phases of other formulas, so it is taken as level with them, which narrows the chemical potentials' range or fixes them.", "No figures are given for its capture of an electron at a charge of +1, since the runs don't settle how much energy the atoms then give to phonons.", "No run was made at a negative charge, since the search stops where PBEsol shows no level of the defect's own for more electrons, so such a state isn't ruled out.", "O₂ is taken as no richer than at 1000 K and 1 bar, and all else is at 0 K. With the Fermi level less than 0.71 eV above the valence-band top its energy is below zero, so it would form until it had pushed the Fermi level back."]}, "run_times": {"this_property": ["Our DFT code, r²SCAN single point (16 atoms, 36 k-points): 18 s on 4 vCPUs (AMD EPYC).", "Our DFT code, HSE06 single point (16 atoms, 54 k-points): 3.5 min on 16 vCPUs (AMD EPYC).", "Our DFT code, r²SCAN single point with band energies (16 atoms, 54 k-points, bands at 4 k-points): 21 s on 4 vCPUs (AMD EPYC).", "Our DFT code, r²SCAN DFPT Γ-point phonons, permittivity and Born charges with their ground state (16 atoms, 72 k-points, 336-point k-mesh for the density and further k-points of its own for the field's response): 6.7 min on 16 vCPUs (AMD EPYC).", "pydefect, finite-size charge corrections, 9 runs: 2 to 3 s each on 4 vCPUs, summing to 22 s.", "Our DFT code, r²SCAN single point, 4 runs (1 k-point): from 20 s (47 atoms, charged cell) to 49 s (47 atoms, spin-polarised, charged cell) on 4 vCPUs (Intel Xeon), summing to 2.3 min.", "Its runs, timed or not, include those on the perfect crystal, and any on an element, but not those behind its hull of competing phases."]}}